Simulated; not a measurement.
{"formula": "RbCd(CO3)F", "space_group": "P-6m2", "property": "refractive index and optical absorption", "method": {"name": "r²SCAN by independent particles, moved to HSE06's gap, without excitons, local fields, phonons or spin–orbit coupling", "program": "dft", "known_error": "In our tests on 54 crystals with direct gaps over 1.2 eV, it missed the refractive index measured below the gap by 3% on average, while Abbe numbers were about a quarter too high, and absorption near the edge was often only half the measured."}, "notes": ["Local fields, which are strong in a molecule or a molecular ion, would lower the index most along its bonds, and can halve the birefringence, though they hardly changed a carbonate's.", "The onsets share the error of HSE06's gap. In our tests on 31 oxides and halides of Zn, Cd, Ga, In, Ge, Sn or Sb, HSE06's gap was nearly always narrower than the measured one, by 0.55 eV on average.", "The remaining notes are on the crystal's structure and ground state.", "The gap of an oxide of Zn, Cd, In or tetravalent Sn in r²SCAN is often half the real one."], "caution": "The crystal's structure or ground state is in some doubt; see the notes after the results.", "values": {"refractive_index_at_long_wavelengths": 1.63, "electronic_permittivity": 2.67, "refractive_index_at_589_nm": 1.65, "refractive_index_at_589_nm_by_polarisation": {"across c": 1.69, "along c": 1.56}, "birefringence_at_long_wavelengths": 0.122, "birefringence_at_589_nm": 0.131, "abbe_number": 50, "onset_of_direct_absorption_at_1_per_μm_eV": 5.35, "onset_above_band_gap_eV": 1.76, "onset_of_direct_absorption_at_10_per_μm_eV": 6.06, "direct_absorption_at_589_nm_per_μm": 0, "efficiency_of_an_ideal_solar_cell_0.5_μm_thick_by_direct_absorption_percent": 0.0}, "structure": {"cell": {"a": 5.086, "c": 4.561}, "sites": [["Rb", "1a", 0, 0, 0], ["Cd", "1d", "1/3", "2/3", 0.5], ["C", "1f", "2/3", "1/3", 0.5], ["O", "3k", 0.8122, 0.1878, 0.5], ["F", "1c", "1/3", "2/3", 0]], "relaxed_in": "r²SCAN", "starting_structure": "a calculated one from the Materials Cloud three-dimensional crystals database, as copied in the data set Massive Atomic Diversity"}, "ground_state": {"method": "r²SCAN", "program": "dft", "energy_above_hull_meV_per_atom": 43, "magnetic_order": "none"}, "notes_on_the_results": {"notes": ["Every transition is moved up by 1.16 eV, which makes the least direct gap 3.59 eV, as in HSE06. That is also its band gap, to within 0.02 eV.", "The transition across r²SCAN's least direct gap, at Γ, is forbidden or nearly so: its Kane energy 2|p|²/m is under 0.01 eV. The first transition at that point whose mean Kane energy is 1 eV or more lies 1.76 eV higher.", "Direct absorption that is under 1 per μm, but can still matter in a thick piece, begins at the least direct gap of 3.59 eV.", "Some polarisation reaches 1 per μm at 5.33 eV, and at 5.85 eV all of them do, a spread of 0.52 eV. By axis, it is first reached at 5.33 eV across c and 5.85 eV along c.", "Up to 11 eV, the mean ε₂, smoothed by 0.1 eV, has peaks of 1.7 at 7.8 eV and 5.8 at 9.2 eV.", "The remaining notes are on the crystal's structure and ground state.", "The crystal lies 43 meV per atom above another structure of this formula, a measured one (COD 4003214) in space group P-6c2."]}, "run_times": {"this_property": ["HSE06 single point with band energies (7 atoms, 5×5×5 k-mesh, bands at 5 k-points): 13 s on 16 vCPUs (AMD EPYC).", "r²SCAN single point with independent-particle optics (7 atoms, 6×6×6 k-mesh, 52 bands, k·p interpolation between the k-points): 26 s on 4 vCPUs (AMD EPYC).", "r²SCAN single point with independent-particle optics (7 atoms, 6×6×6 k-mesh, 1 k-point for the optics, 11 empty bands): 10 s on 4 vCPUs (AMD EPYC).", "Together these used 5.9 vCPU-minutes."]}}